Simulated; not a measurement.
{"formula": "ScSi", "space_group": "Cmcm", "property": "vacancy", "of": {"defect": "Si vacancy", "charge": 0}, "method": {"name": "r²SCAN supercell, relaxed in a fixed cell", "program": "dft", "known_error": "In 25 pure metals the vacancy's energy was 0.3 eV from the measured one on average and up to 1.1 eV off; no alloy or metallic compound was checked, and of magnetic compounds only two oxides, whose O vacancies were 0.3 and 0.9 eV too high."}, "notes": ["It is in a supercell of 48 atoms that repeats every 9.9 Å.", "In the compound the chemical potential of Si is at most its element's, and wherever it is lower, the vacancy costs less by as much."], "caution": "Some of these results are doubtful; see the notes after them.", "structure": {"cell": {"a": 3.992, "b": 9.892, "c": 3.663}, "sites": [["Sc", "4c", 0, 0.139, 0.25], ["Si", "4c", 0, 0.4193, 0.25]], "relaxed_in": "r²SCAN", "starting_structure": "a calculated one from the Materials Project"}, "values": {"formation_energy_with_its_atom_put_in_its_element_eV": 2.61, "the_same_with_no_atom_moved_eV": 2.69, "element_as": "Si (space group Fd-3m)", "change_of_net_moment_muB": null}, "ground_state": {"method": "r²SCAN", "program": "dft", "energy_above_hull_meV_per_atom": 0, "magnetic_order": "none"}, "notes_on_the_results": {"notes": ["Relaxing moves the nearest atoms: 2 Si by 0.06 Å inwards on average; 5 Sc by 0.01 Å outwards on average.", "A learned potential (PET-OMat) gave DFT its first guess, and found no other low minimum by pushing the atoms around this vacancy.", "It came out with a moment of 0.6 μB, which isn't settled, since r²SCAN gives false moments to some non-magnetic metals."]}, "run_times": {"this_property": ["The learned potential PET-OMat, relaxations of a supercell with a vacancy (47 atoms, 1 defect position): 21 s on 16 vCPUs (AMD EPYC).", "r²SCAN relaxation in a fixed cell, 3 runs (3×3×3 k-mesh): from 99 s (47 atoms, 4 steps) to 4.4 min (47 atoms, spin-polarised, 3 steps) on 16 vCPUs, summing to 8.4 min.", "r²SCAN single point, 5 runs: from 17 s (4 atoms, 1,920 k-points) to 7.5 min (47 atoms, 160 k-points, spin-polarised) on 16 vCPUs, summing to 14 min.", "r²SCAN single point (4 atoms, 324 k-points): 3 s on 4 vCPUs (AMD EPYC).", "Together these used 6.1 vCPU-hours.", "Its runs, timed or not, include those on the perfect crystal, but not any shared ones behind its element's energy."]}}